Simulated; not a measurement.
{"formula": "Li2ScTiS4", "space_group": "P2/m", "property": "band gap", "method": {"name": "HSE06, without phonons or spin–orbit coupling", "program": "dft", "known_error": "In our tests on 44 magnetic insulators of 3d metals, HSE06 missed the measured gap, mostly an edge of absorption, by 0.7 eV on average, and was usually too wide."}, "notes": ["The least direct gap is taken within one spin.", "HSE06's band edges were sought on its k-mesh, at points where the ground state's bands lie at or near their edges, and where its own levels pointed to a narrower gap. So a place that symmetry doesn't fix is usually taken from those bands, and is only rough.", "HSE06 can hold up moments and open a false gap in a compound that is really a metal, as many with one d electron or a mixed valence are.", "Coordinates of k are in the reciprocal axes of the conventional cell.", "The remaining notes are on the crystal's structure and ground state.", "Without a U, r²SCAN can turn an insulating sulfide or selenide with moments into a metal, as r²SCAN did GaV₄S₈ in our tests, though most such metals had no gap in HSE06 either.", "r²SCAN can give a metal moments that are too large, or that the real one lacks, and can choose the wrong order."], "caution": "The crystal's structure or ground state is in some doubt; see the notes after the results.", "structure": {"cell": {"a": 6.258, "b": 3.607, "c": 6.426, "beta": 109}, "sites": [["Li", "1a", 0, 0, 0], ["Li", "1e", 0.5, 0.5, 0], ["Sc", "1f", 0, 0.5, 0.5], ["Ti", "1g", 0.5, 0, 0.5], ["S", "2m", 0.2536, 0, 0.7408], ["S", "2n", 0.2622, 0.5, 0.2649]], "relaxed_in": "r²SCAN", "starting_structure": "a calculated one from the Alexandria database"}, "values": {"band_gap_eV": 1.09, "gap_type": "indirect", "valence_top_at": "near k = (0.48, 0.2, −0.01)", "conduction_bottom_at": "zone-boundary point k = (0.5, 0.5, −0.5)", "least_direct_gap_eV": 1.68, "least_direct_gap_at": "near k = (0.5, 0.37, −0.5)", "sizes_of_the_largest_moments_within_atomic_spheres_μB": {"Ti": 0.81}}, "ground_state": {"method": "r²SCAN", "program": "dft", "energy_above_hull_meV_per_atom": 24, "band_gap_eV": 0.0, "magnetic_order": "ferromagnetic", "kind_of_order_is_decided_in_this_method": false}, "notes_on_the_results": {"notes": ["Both edges belong to the majority spin.", "The structure was relaxed as a metal's, since r²SCAN leaves it no gap.", "The remaining notes are on the crystal's structure and ground state.", "The magnetic order is undecided, since the lowest states are too close to rank with confidence."]}, "run_times": {"this_property": ["HSE06 single point with band energies, 4 runs (8 atoms, 120 k-points, spin-polarised): from 32 s (bands at 7 k-points) to 1.8 min (bands at 10 k-points) on 16 vCPUs, summing to 4.2 min."]}}